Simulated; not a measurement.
{"formula": "C16H14CdN4O2Se2", "space_group": "P2_1/c", "property": "Bader charges", "method": {"name": "r²SCAN+rVV10, with Bader's analysis of the density", "program": "our DFT code", "known_error": "In our tests on over 100 crystals, our DFT code's and VASP's mean charges of an element differed by 0.01 e in the median, and by about 0.3 e at most, in perchlorates, where our DFT code's match a calculation with all the electrons."}, "notes": ["Sites are numbered by element in the order of the structure's list, and are given only where an element's atoms differ by 0.05 e or more.", "A Bader charge is not an oxidation state: in a salt it's usually smaller, and in an alloy it also counts how the atoms share the space.", "Our own script averages the atoms' charges, and gives any maximum of the density on a bond between two like atoms of a non-metal or metalloid to those atoms.", "The remaining notes are on the crystal's structure and ground state.", "The gap in r²SCAN+rVV10 is typically 20 to 30% too narrow, by our tests."], "structure": {"cell": {"a": 5.914, "b": 17.997, "c": 8.48, "beta": 92.59}, "sites": [["Cd", "2a", 0, 0, 0], ["C", "4e", 0.0051, 0.227, 0.2475], ["C", "4e", 0.0365, 0.6638, 0.343], ["C", "4e", 0.1943, 0.2285, 0.3491], ["C", "4e", 0.2815, 0.1056, 0.2636], ["C", "4e", 0.3054, 0.6036, 0.0205], ["C", "4e", 0.3367, 0.1668, 0.3582], ["C", "4e", 0.4592, 0.6697, 0.032], ["C", "4e", 0.493, 0.0672, 0.8521], ["O", "4e", 0.4219, 0.7255, 0.9536], ["N", "4e", 0.0985, 0.1039, 0.1649], ["N", "4e", 0.3256, 0.5626, 0.5877], ["H", "4e", 0.1112, 0.7267, 0.7641], ["H", "4e", 0.1826, 0.6606, 0.4247], ["H", "4e", 0.1522, 0.6182, 0.9515], ["H", "4e", 0.2367, 0.2233, 0.921], ["H", "4e", 0.2617, 0.583, 0.1361], ["H", "4e", 0.3864, 0.0561, 0.2656], ["H", "4e", 0.3914, 0.558, 0.9624], ["Se", "4e", 0.2191, 0.073, 0.7553]], "relaxed_in": "r²SCAN+rVV10", "starting_structure": "a measured one from the Crystallography Open Database"}, "values": {"mean_charges_e": {"Cd": 1.22, "C": 0.34, "O": -1.19, "N": -1.37, "H": 0.08, "Se": 0.0}, "charges_of_unlike_sites_e": {"C1": 0.0, "C2": 0.51, "C3": -0.02, "C4": 0.54, "C5": -0.07, "C6": -0.02, "C7": 1.04, "C8": 0.74, "N1": -1.33, "N2": -1.4, "H1": 0.11, "H2": 0.13, "H3": 0.04, "H4": 0.11, "H5": 0.06, "H6": 0.09, "H7": 0.05}, "mean_basin_volumes_Å3": {"Cd": 16.0, "C": 10.3, "O": 19.5, "N": 17.1, "H": 6.2, "Se": 34.2}}, "ground_state": {"method": "r²SCAN+rVV10", "program": "our DFT code", "energy_above_hull_meV_per_atom": 259, "magnetic_order": "none"}, "notes_on_the_results": {"notes": ["The remaining notes are on the crystal's structure and ground state.", "Its volume ends 7% smaller than in the measured structure from which it began. The calculation leaves out thermal and zero-point expansion."]}, "run_times": {"this_property": ["Our DFT code, r²SCAN+rVV10 single point with Bader charges (78 atoms, 56 k-points): 69 s on 16 vCPUs (AMD EPYC)."]}}